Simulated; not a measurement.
{"material": "amorphous Zr₄₁Ti₃₄Ni₂₅", "family": "amorphous metals", "design": {"base": "Zr", "second": "Ni", "second_percent": 25, "third": "Ti", "third_percent": 34, "fourth": null, "fourth_percent": 0}, "nominal_atomic_percent": {"Ni": 25.0, "Ti": 34.0, "Zr": 41.0}, "method": "The learned potential PET-MAD-S 1.6 cooled 6 melts of about 100 atoms (starting temperature 1800 to 2000 K) at 14 to 16 K/ps, with its pressure corrected to DFT's, to 45% of their starting temperature, and then to 300 K in a few ps. r²SCAN then relaxed each glass's atoms and volume at 0 K. So fast a quench leaves more disorder than a real glass has, and the composition may really crystallise or unmix. VASP then calculated the cells in r²SCAN at one k-point, without spin. A cell counts as relaxed if no force is over 0.15 eV/Å. A learned potential proposes how the ions follow a strain, and directions in which it slides are pinned. That can leave one cell's modulus a fifth too high. The moduli are Voigt's averages, an upper bound. Neighbours are counted within the mean of their solid-angle shells, and their means are over the atoms. The mean bond length averages each kind of bond's median. In the list of neighbours alone, the pairs of Zr with any metal are instead counted up to the first minimum in each pair's radial distribution function, pooled over our metallic glasses: 3.74 Å for Ni–Zr, 4.06 Å for Ti–Zr and 4.18 Å for Zr–Zr. Those minima are broad, and cutoffs that were 0.1 Å shorter would lower the count around Zr by 2%. The longest of those pairs needn't touch. The solid-angle shells leave out a large atom's furthest neighbours, so the mean coordination number is under this list's average of 13.2, and the mean bond length is shorter than it would be over this list's pairs. Counts up to those minima weren't in the check against measurements. The formation energy is from the elements' crystals and molecules, whose runs had their own cutoff and k-meshes, with no correction.", "check_against_measurements": {"summary": "Against measurements on amorphous metals, this method's mean error, and its root-mean-square error in a change, were: density 3% high and 9% (31 cases); Young's modulus 9% low and 17% (58 cases, and 2 with no value). Over amorphous materials of all sorts, they were 1% high and 2% for 50 bond lengths, and 1% high and 13% for 53 coordination numbers. No formation energy or thermal conductivity was compared. Magnetisations were compared almost only for alloys rich in Fe, Co and Ni. The spins start parallel, so a dilute alloy can keep a moment here and really be no ferromagnet, as Co₄₅Y₅₅ did, with 0.12 T.", "properties": {"density": {"bar": "missed, with an error in a change of 9%, against a bar of 5.5% and 80% for predicting no change", "least_change_taken_as_resolved": "10%"}, "Young's modulus": {"bar": "missed, with an error in a change of 17% (20% among films), against a bar of 11% and 81% for predicting no change", "least_change_taken_as_resolved": "22%"}}}, "density_g_per_cm3": {"mean": 6.349, "standard_error": 0.005, "cells": 6}, "youngs_modulus_gpa": null, "mean_coordination": {"mean": 12.32, "standard_error": 0.029, "cells": 6}, "mean_bond_length_angstrom": {"mean": 2.936, "standard_error": 0.003, "cells": 6}, "formation_energy_ev_per_atom": {"mean": -0.102, "standard_error": 0.002, "cells": 6}, "reuss_lower_bound_on_youngs_modulus_gpa": null, "neighbours": {"Ni": {"Ni": {"number": 1.6, "median_distance_angstrom": 2.642}, "Ti": {"number": 3.853, "median_distance_angstrom": 2.61}, "Zr": {"number": 5.24, "median_distance_angstrom": 2.788}}, "Ti": {"Ni": {"number": 2.833, "median_distance_angstrom": 2.61}, "Ti": {"number": 4.245, "median_distance_angstrom": 2.916}, "Zr": {"number": 5.99, "median_distance_angstrom": 3.103}}, "Zr": {"Ni": {"number": 3.195, "median_distance_angstrom": 2.788}, "Ti": {"number": 4.967, "median_distance_angstrom": 3.103}, "Zr": {"number": 6.789, "median_distance_angstrom": 3.252}}}, "notes_on_the_results": {"why_null": "Values of youngs_modulus_gpa and reuss_lower_bound_on_youngs_modulus_gpa that aren't known to be sound are left out."}, "run_times": ["melt and quench on the learned potential PET-MAD-S 1.6 (with VASP's single points, to correct its pressure), 6 runs (100 atoms): 8,397 to 10,448 s each on 4 vCPUs (AMD EPYC).", "r²SCAN relaxation in VASP, 6 runs (100 atoms): 2,049 to 4,770 s each on 16 vCPUs (AMD EPYC, Intel Xeon).", "r²SCAN elastic constants in VASP, 6 runs (100 atoms): 1,637 to 3,661 s each on 16 vCPUs (AMD EPYC, Intel Xeon)."]}